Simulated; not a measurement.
{"material": "amorphous SiO₂/largely crystalline HfO₂ with an oxide layer of 75% Dy and 25% Ce", "family": "dipole layers between amorphous silica and largely crystalline hafnia", "design": {"dopant": "Ce", "codopant": "Dy", "share": 75}, "added_cations_1e14_per_cm2": {"Ce": 1.81, "Dy": 5.44}, "method": "Learned potentials made this structure. NEP89 quenched the two films, and PET-MAD relaxed them, and then, with every mass set to 25 u, melted the middle of the stack at 5000 K, held it at 3200 K for 4.5 ps, cooled it to 1400 K in 9 ps and then to 100 K, and relaxed it. r²SCAN in our DFT code at 500 eV (PAW, Γ point, dipole correction) then relaxed it for up to 12 steps, towards 0.12 eV/Å. Atoms tagged 0 stayed where the potentials put them, and those tagged 2 moved as one body. The undoped stacks' and crystalline oxides' values were calculated beforehand in our DFT code, with the same PAW files. A threshold shift is the vacuum step of a blank, which is the same stack with a layer of HfO₂, less this stack's. The learned potential is poor for open 4f shells, so it melted Y in place of Dy, and only the DFT relaxation tells the two apart. There Dy is trivalent, with its 4f electrons held in the core, so their levels are left out of the gap.", "check_against_measurements": "This method missed its check: for six elements, differences between mean shifts were 0.32 V off, where 0.25 was allowed and predicting no change gives 0.44. That supports a large change's direction, and not its size. The other quantities are unchecked. No measured shift was compared for Ce. Measured with Dy alone, in other stacks: about −0.25 V from a 1 nm cap, of which an unknown share reached the interface (Van Elshocht et al., Journal of Vacuum Science and Technology B 27, 209, 2009).", "limits": "There is no silicon channel, gate metal or fixed charge, and the layer was put at the interface by hand. The potentials have no explicit long-range electrostatics. PET-MAD's energies favour large dipoles more than r²SCAN's do, so it probably exaggerates differences between layers. The slab's free faces can set its gap. The melt's height is fixed by an assumed volume for each oxide, which the added thickness mostly repeats.", "note": "This is one small glass. Its step scatters from glass to glass by 0.6 to 1.2 V, depending on the layer, so only the mean of many is a prediction. A state's shares are as our DFT code divides it among the atoms, and another division would give other shares.", "caution": "Some of these results are doubtful; see the notes after them.", "zero_of_the_shifts": "The blank only adds HfO₂ to HfO₂, which should shift nothing, yet its vacuum step lies 0.26 ± 0.05 V from that of the stack with no layer, for an unknown cause. So the zero of these shifts is unsure by about that much, and those from the blank were mostly more negative than the measured ones.", "threshold_shift_of_all_cells_V": {"mean": -0.515, "standard_error": 0.065, "cells": 123, "mean_from_the_stack_with_no_layer": -0.246}, "r2SCAN": {"vacuum_step_hafnia_less_silica_eV": -2.107, "slab_gap_eV": 2.156, "highest_filled_state_shares": {"O": 0.82, "Si": 0.01, "Hf": 0.01, "Dy": 0.01, "Ce": 0.15}, "lowest_empty_state_shares": {"O": 0.03, "Si": 0.0, "Hf": 0.0, "Dy": 0.0, "Ce": 0.96}, "threshold_shift_V": 1.339, "largest_force_left_eV_per_angstrom": 0.154, "dopants": {"Ce": {"effective_coordination_number": 4.06, "oxygen_bond_angstrom": 2.169, "share_of_its_oxygens_on_Si": 0.3, "share_of_its_oxygens_on_Hf": 0.7}, "Dy": {"effective_coordination_number": 5.56, "oxygen_bond_angstrom": 2.294, "share_of_its_oxygens_on_Si": 0.55, "share_of_its_oxygens_on_Hf": 0.73}}, "Si_O_Si_bridges": 37, "oxygens_on_one_Si": 22, "O_O_bonds": 0}, "structure_from_the_learned_potentials": {"cell_angstrom": [10.5, 10.5, 29.0], "elements": "O Si Si O O Si Si O O Si O O O O O O Si Si O O O O O Si O O O O O Si O O Si Si Si O O O O O Si O Si O O Si O Si O O O O O O Si Si Si O Si O Si O O O O O Si Si Si O O O O O Hf O O O O O Hf O Hf O Hf O O O O Hf O O O O O Hf O Hf Hf O Hf O O Hf Hf O O O O Hf O O Hf O O Hf Hf O Hf Hf O Hf Hf O O O Hf O O O O Hf O Hf O O Hf Hf O O O O O O O O O O O O O Dy O O Dy O Dy Ce O O Dy Dy Dy O Ce", "tags": "100010010110110111110011000011111010011100101100100110011100101100100111222212212121221211222221122221211212112212211212111111212112211222111111111111111111111111111", "positions_angstrom": [[3.998, 1.149, 16.783], [0.858, 0.258, 6.429], [0.683, 7.931, 6.081], [0.767, 7.976, 7.711], [4.985, 2.576, 14.808], [5.648, 7.048, 6.336], [1.409, 3.101, 6.494], [4.575, 6.234, 9.969], [6.904, 7.275, 5.283], [3.942, 1.401, 15.186], [0.472, 8.595, 12.28], [8.52, 2.298, 7.956], [4.136, 10.428, 14.462], [3.441, 9.662, 18.909], [2.857, 6.079, 7.801], [6.656, 0.089, 15.693], [9.846, 3.852, 11.255], [7.233, 9.74, 16.891], [8.779, 7.882, 11.213], [2.148, 9.284, 9.875], [10.346, 3.455, 6.236], [1.143, 9.414, 5.547], [0.619, 3.784, 10.278], [9.821, 9.149, 11.255], [4.306, 6.373, 5.68], [8.108, 4.556, 6.735], [7.948, 8.412, 7.368], [8.141, 2.042, 5.483], [6.19, 10.21, 11.925], [7.688, 2.611, 9.35], [9.276, 5.405, 11.398], [2.032, 6.424, 10.408], [5.216, 6.304, 11.466], [8.178, 8.204, 5.747], [5.96, 0.104, 10.401], [1.36, 10.481, 7.952], [1.685, 6.778, 5.553], [2.151, 1.592, 10.292], [6.463, 9.41, 9.383], [10.084, 9.386, 9.683], [8.206, 0.493, 6.037], [6.148, 6.028, 7.484], [9.036, 0.156, 13.529], [6.993, 0.261, 7.132], [10.298, 3.372, 12.693], [2.845, 0.128, 10.534], [1.627, 2.932, 8.081], [8.802, 3.104, 6.56], [8.268, 9.262, 13.922], [5.395, 8.51, 7.065], [6.852, 3.969, 8.986], [8.682, 2.96, 10.571], [4.603, 7.572, 12.333], [9.749, 0.4, 6.551], [2.838, 5.842, 6.207], [1.91, 3.066, 9.643], [8.278, 6.438, 10.625], [6.815, 6.414, 11.265], [6.639, 9.308, 7.8], [1.596, 1.596, 5.861], [10.008, 4.27, 17.041], [2.412, 4.269, 5.921], [4.372, 0.28, 10.076], [6.718, 1.444, 9.858], [9.667, 7.594, 5.558], [8.064, 9.692, 5.042], [3.104, 5.741, 9.428], [0.899, 9.18, 8.802], [7.376, 5.182, 8.052], [8.305, 6.121, 9.036], [9.252, 3.203, 16.058], [3.137, 4.116, 9.712], [4.474, 6.503, 22.147], [4.144, 8.252, 23.958], [2.996, 10.003, 23.532], [6.953, 4.753, 23.911], [0.626, 4.878, 20.35], [9.398, 8.256, 23.955], [6.996, 10.006, 21.952], [6.255, 6.361, 18.224], [0.332, 1.253, 22.425], [8.43, 8.08, 19.584], [5.589, 4.752, 22.433], [8.244, 4.522, 19.89], [2.999, 3.002, 23.529], [1.701, 4.758, 23.908], [2.904, 5.698, 14.244], [7.002, 6.497, 21.95], [6.098, 9.881, 18.139], [9.518, 1.32, 18.606], [4.472, 3.003, 22.139], [4.47, 10.006, 22.147], [9.723, 6.506, 22.142], [1.7, 1.253, 23.898], [9.397, 4.758, 23.958], [2.06, 10.14, 13.925], [10.379, 7.636, 15.751], [8.252, 6.503, 23.535], [5.587, 1.255, 22.436], [9.395, 1.249, 23.953], [8.25, 3.004, 23.54], [8.567, 10.256, 17.67], [1.746, 3.007, 21.945], [4.483, 1.032, 18.665], [4.608, 4.923, 18.338], [7.002, 3.004, 21.953], [2.304, 8.316, 14.607], [9.722, 3.007, 22.15], [0.429, 1.335, 20.269], [1.502, 3.135, 19.806], [9.716, 10.003, 22.137], [6.956, 8.253, 23.903], [7.345, 6.173, 16.278], [1.746, 10.0, 21.944], [1.751, 6.503, 21.945], [6.967, 2.949, 19.76], [7.375, 6.252, 19.92], [4.141, 1.258, 23.957], [1.831, 6.417, 19.705], [2.999, 6.502, 23.533], [8.326, 1.056, 20.127], [7.267, 9.74, 19.932], [1.716, 10.145, 19.78], [5.874, 8.29, 20.299], [9.079, 5.552, 17.464], [0.465, 10.264, 18.244], [0.337, 4.757, 22.43], [5.252, 2.966, 18.504], [1.703, 8.255, 23.902], [5.943, 7.026, 15.002], [0.821, 4.674, 16.16], [8.25, 10.002, 23.534], [6.953, 1.257, 23.912], [1.661, 6.542, 15.703], [3.767, 6.618, 19.465], [4.143, 4.749, 23.952], [0.336, 8.257, 22.427], [5.585, 8.254, 22.433], [3.814, 6.029, 16.79], [5.796, 1.094, 20.272], [5.748, 4.776, 20.258], [8.351, 5.682, 14.669], [8.458, 1.546, 14.111], [0.912, 8.258, 20.191], [6.254, 4.484, 16.307], [0.106, 0.28, 14.14], [2.754, 4.376, 18.946], [9.24, 0.022, 11.891], [0.687, 6.234, 13.719], [2.703, 10.266, 12.112], [2.342, 1.613, 14.754], [0.192, 2.593, 14.513], [2.837, 1.548, 19.618], [0.053, 3.166, 18.26], [5.84, 9.105, 13.694], [4.98, 5.012, 12.419], [7.144, 2.38, 15.764], [4.788, 5.106, 14.559], [1.346, 6.984, 17.84], [7.652, 8.188, 16.743], [9.954, 8.231, 17.798], [4.669, 8.018, 18.189], [2.273, 7.154, 12.399], [7.792, 2.313, 17.993], [9.439, 7.183, 13.756]]}, "structure_after_r2SCAN": {"cell_angstrom": [10.5, 10.5, 29.0], "elements": "O Si Si O O Si Si O O Si O O O O O O Si Si O O O O O Si O O O O O Si O O Si Si Si O O O O O Si O Si O O Si O Si O O O O O O Si Si Si O Si O Si O O O O O Si Si Si O O O O O Hf O O O O O Hf O Hf O Hf O O O O Hf O O O O O Hf O Hf Hf O Hf O O Hf Hf O O O O Hf O O Hf O O Hf Hf O Hf Hf O Hf Hf O O O Hf O O O O Hf O Hf O O Hf Hf O O O O O O O O O O O O O Dy O O Dy O Dy Ce O O Dy Dy Dy O Ce", "tags": "100010010110110111110011000011111010011100101100100110011100101100100111222212212121221211222221122221211212112212211212111111212112211222111111111111111111111111111", "positions_angstrom": [[3.518, 1.192, 16.562], [0.858, 0.258, 6.429], [0.683, 7.931, 6.081], [0.767, 7.976, 7.711], [4.575, 2.49, 14.546], [5.648, 7.048, 6.336], [1.409, 3.101, 6.494], [4.49, 6.237, 9.952], [6.904, 7.275, 5.283], [3.524, 1.329, 14.957], [0.466, 8.753, 12.266], [8.52, 2.298, 7.956], [3.785, 10.3, 14.411], [2.886, 9.459, 18.454], [2.857, 6.079, 7.801], [6.35, -0.019, 15.533], [9.745, 3.756, 11.23], [6.784, 9.531, 16.72], [8.906, 7.761, 11.165], [2.122, 9.245, 9.883], [10.346, 3.455, 6.236], [1.143, 9.414, 5.547], [0.528, 3.761, 10.261], [9.774, 9.146, 11.207], [4.306, 6.373, 5.68], [8.108, 4.556, 6.735], [7.948, 8.412, 7.368], [8.141, 2.042, 5.483], [5.997, 10.237, 11.889], [7.64, 2.574, 9.32], [9.06, 5.259, 11.384], [1.903, 6.395, 10.308], [5.171, 6.263, 11.418], [8.178, 8.204, 5.747], [5.861, 0.113, 10.346], [1.36, 10.481, 7.952], [1.685, 6.778, 5.553], [2.066, 1.574, 10.307], [6.443, 9.408, 9.385], [10.066, 9.426, 9.657], [8.206, 0.493, 6.037], [6.148, 6.028, 7.484], [8.706, 0.014, 13.443], [6.993, 0.261, 7.132], [10.188, 3.286, 12.672], [2.79, 0.119, 10.524], [1.627, 2.932, 8.081], [8.802, 3.104, 6.56], [7.91, 9.124, 13.768], [5.395, 8.51, 7.065], [6.852, 3.969, 8.986], [8.628, 2.81, 10.566], [4.469, 7.42, 12.371], [9.749, 0.4, 6.551], [2.838, 5.842, 6.207], [1.844, 3.049, 9.652], [8.225, 6.394, 10.581], [6.755, 6.567, 11.204], [6.639, 9.308, 7.8], [1.596, 1.596, 5.861], [9.532, 4.171, 16.813], [2.412, 4.269, 5.921], [4.286, 0.274, 9.972], [6.61, 1.449, 9.797], [9.667, 7.594, 5.558], [8.064, 9.692, 5.042], [3.035, 5.713, 9.402], [0.899, 9.18, 8.802], [7.376, 5.182, 8.052], [8.313, 6.125, 9.003], [8.69, 3.25, 15.778], [3.069, 4.104, 9.754], [3.984, 6.315, 21.865], [3.654, 8.065, 23.676], [2.505, 9.815, 23.25], [6.462, 4.565, 23.629], [0.175, 4.685, 20.069], [8.907, 8.068, 23.673], [6.505, 9.819, 21.67], [5.689, 6.318, 17.952], [-0.159, 1.066, 22.143], [7.953, 7.864, 19.351], [5.098, 4.565, 22.151], [7.677, 4.411, 19.552], [2.508, 2.815, 23.247], [1.21, 4.571, 23.626], [2.566, 5.53, 13.896], [6.511, 6.309, 21.668], [5.512, 9.513, 17.798], [9.019, 1.148, 18.415], [3.981, 2.815, 21.857], [3.98, 9.818, 21.865], [9.232, 6.319, 21.86], [1.209, 1.066, 23.616], [8.906, 4.571, 23.676], [1.688, 9.962, 13.763], [9.989, 7.419, 15.543], [7.761, 6.316, 23.253], [5.096, 1.068, 22.154], [8.904, 1.061, 23.671], [7.76, 2.816, 23.258], [7.937, 10.042, 17.761], [1.256, 2.819, 21.663], [3.988, 0.789, 18.393], [4.185, 4.723, 18.072], [6.511, 2.816, 21.672], [2.033, 8.174, 14.596], [9.232, 2.82, 21.868], [-0.038, 1.154, 19.989], [1.041, 2.956, 19.521], [9.226, 9.816, 21.855], [6.465, 8.065, 23.622], [6.861, 6.118, 16.171], [1.256, 9.813, 21.663], [1.26, 6.315, 21.663], [6.511, 2.784, 19.49], [6.799, 6.178, 19.656], [3.65, 1.07, 23.676], [1.442, 6.222, 19.421], [2.508, 6.314, 23.251], [7.843, 1.014, 19.95], [6.728, 9.56, 19.646], [1.245, 9.954, 19.458], [5.466, 8.081, 20.103], [8.675, 5.51, 17.224], [-0.05, 10.094, 17.954], [-0.153, 4.57, 22.149], [4.794, 2.759, 18.304], [1.213, 8.068, 23.62], [5.239, 7.166, 15.331], [0.367, 4.486, 15.916], [7.759, 9.815, 23.252], [6.462, 1.07, 23.631], [1.286, 6.319, 15.439], [3.331, 6.505, 19.034], [3.652, 4.561, 23.67], [-0.155, 8.069, 22.145], [5.094, 8.067, 22.151], [3.226, 5.714, 16.444], [5.317, 0.816, 19.965], [5.204, 4.627, 19.988], [7.494, 5.771, 14.34], [8.133, 1.416, 13.987], [0.434, 8.062, 19.872], [5.736, 4.391, 16.206], [-0.267, 0.086, 14.143], [2.323, 4.2, 18.714], [9.009, -0.078, 11.825], [0.357, 6.21, 13.472], [2.676, 10.242, 12.094], [1.943, 1.483, 14.49], [-0.2, 2.402, 14.472], [2.366, 1.329, 19.365], [-0.435, 3.008, 17.971], [5.51, 9.114, 13.612], [5.029, 4.908, 12.291], [6.692, 2.27, 15.554], [4.462, 5.04, 14.35], [0.959, 6.801, 17.568], [7.457, 8.078, 16.455], [9.532, 8.006, 17.635], [3.952, 7.758, 17.372], [2.082, 7.083, 12.277], [7.349, 2.137, 17.711], [9.03, 7.046, 13.642]]}, "notes_on_the_results": {"known_limit": "Where our DFT code holds a lanthanide's 4f shell in the core, it uses pslibrary's PAW files with an added f projector. That projector was set by agreement with VASP, so a repeat in VASP isn't wholly independent. "}, "run_times": ["melt and quench of 2 cells with the learned potential PET-MAD, 64 runs (165 atoms): 2,135 to 6,013 s each on 4 vCPUs (AMD EPYC, Intel Xeon).", "r²SCAN relaxation in our DFT code, 128 runs (165 atoms): 300 to 4,334 s each on 16 vCPUs (AMD EPYC, Intel Xeon).", "HSE06 single point in our DFT code, 4 runs (165 atoms): 596 to 1,143 s each on 16 vCPUs (AMD EPYC, Intel Xeon)."]}